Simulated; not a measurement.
{"formula": "TlPuO(AsO4)", "space_group": "C2/c", "property": "effective masses", "method": {"name": "r²SCAN without spin–orbit coupling or phonons, as the bare bands' conductivity masses, averaged over each edge's carriers at 300 K", "program": "The DFT code and BoltzTraP2 26.3.1"}, "notes": ["A carrier's mass is the harmonic mean over directions.", "The distance to the next band is the least at one k-point, among the states within 0.1 eV of the edge.", "A density-of-states mass is that of one band with both spins which would hold as many carriers.", "The moments are held in their order, which a real crystal may have lost at 300 K. Another order, even of nearly the same energy, can halve or double a heavy mass.", "Values are capped at 50 mₑ. A heavier mass is only rough, and the interpolation's noise can make it far too light.", "In reality an actinide's 5f bands are much changed by spin–orbit coupling and by correlation, which are left out, so the figures for any edge that is made of them are only a rough guide.", "Coordinates of k are in the reciprocal axes of the conventional cell.", "The remaining notes are on the crystal's structure and ground state.", "A partly filled 5f shell has several states in r²SCAN, and a calculation can end in one that is up to 0.1 eV per atom above the lowest, with another gap and another ranking of the magnetic orders.", "r²SCAN puts the filled 5f levels of plutonium too high and the empty ones too low, so the real gap may be much wider than r²SCAN's, as it was by 1.5 to 2 eV in our tests of three dioxides.", "With spin–orbit coupling a gap in r²SCAN is usually too narrow, so it needn't be nearer the real one than the gap without.", "r²SCAN can choose the wrong magnetic order, or give one to a crystal that really has none."], "caution": "Some of these results are doubtful; see the notes after them.", "structure": {"cell": {"a": 7.507, "b": 10.018, "c": 7.958, "beta": 116.42}, "sites": [["Tl", "4e", 0, 0.33, 0.25], ["Pu", "4a", 0, 0, 0], ["As", "4e", 0, 0.6887, 0.25], ["O", "4e", 0, 0.0653, 0.25], ["O", "8f", 0.0846, 0.213, 0.6262], ["O", "8f", 0.1843, 0.4112, 0.8981]], "relaxed_in": "r²SCAN", "starting_structure": "a calculated one from the Alexandria database"}, "values": {"electron_mass_mₑ": 4.4, "electron_masses_by_direction_mₑ": {"along c": 1.5, "normal to the bc plane": "over 50", "along b": "over 50"}, "electron_density_of_states_mass_mₑ": 8.1, "effective_density_of_conduction_states_at_300_K_per_cm3": 5.8e+20, "conduction_bottom_at": "zone-boundary point k = (0.5, 0.5, 0)", "distance_to_the_next_conduction_band_of_its_spin_eV": 0.13, "distance_to_the_conduction_bottom_of_the_other_spin_eV": 1.36, "hole_mass_mₑ": 6.1, "hole_masses_by_direction_mₑ": {"along c": 2.0, "normal to the bc plane": "over 50", "along b": "over 50"}, "hole_density_of_states_mass_mₑ": 11, "effective_density_of_valence_states_at_300_K_per_cm3": 8.6e+20, "valence_top_at": "zone-boundary point k = (0.5, 0.5, 0)", "distance_to_the_next_valence_band_of_its_spin_eV": 0.2, "distance_to_the_valence_top_of_the_other_spin_eV": 1.03}, "ground_state": {"method": "r²SCAN", "program": "dft", "energy_above_hull_meV_per_atom": 35, "magnetic_order": "ferromagnetic", "kind_of_order_is_decided_in_this_method": false}, "notes_on_the_results": {"notes": ["Electrons, whose edge lies at the zone-boundary point k = (0.5, 0.5, 0): 1.52 mₑ along c, 66 normal to the bc plane and 330 along b, with a harmonic mean of 4.44. Their density-of-states mass, that of one band with both spins which would hold as many carriers as all their valleys do, is 8.07 mₑ. At the edge's own wavevector, the next band of its spin lies 0.28 eV higher. Among the states within 0.1 eV of the edge, that vertical distance falls to about 0.13 eV. The other spin's edge lies about 1.36 eV higher.", "Holes, whose edge lies at the zone-boundary point k = (0.5, 0.5, 0): 2.04 mₑ along c, 1400 normal to the bc plane and 2300 along b, with a harmonic mean of 6.10. Their density-of-states mass, that of one band with both spins which would hold as many carriers as all their valleys do, is 10.6 mₑ. At the edge's own wavevector, the next band of its spin lies 0.27 eV lower. Among the states within 0.1 eV of the edge, that vertical distance falls to about 0.20 eV. The other spin's edge lies about 1.03 eV lower.", "HSE06 puts the valence top at Γ, so the holes' masses may differ from these.", "The gap of these bands, 0.95 eV, is well under HSE06's, 2.76, so their edges may be other states than the real ones, or have other shapes.", "The remaining notes are on the crystal's structure and ground state.", "The ground state's moments on plutonium are the spins alone, without the orbital moments that spin–orbit coupling brings. The real moments on plutonium, and their order, may be quite different, or they may vanish.", "The magnetic order is undecided, since the lowest states are too close to rank with confidence."], "on_the_method": {"known_error": "We have no test on magnets or on bands as narrow as its electrons' and holes', whose masses depend strongly on the functional, and whose real carriers often hop as small polarons."}}, "run_times": {"this_property": ["r²SCAN single point with band energies, 6 runs (16 atoms, 180 k-points, spin-polarised): from 48 s (bands at 1 k-point) to 4.3 min (bands at 292 k-points) on 16 vCPUs (Intel Xeon), summing to 14 min.", "BoltzTraP2, band interpolation and Boltzmann transport (16 atoms, 8 bands, 590 irreducible k-points): 7 s on 4 vCPUs (AMD EPYC).", "Together these used 3.7 vCPU-hours."]}}